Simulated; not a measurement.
{"formula": "ScIrGa", "space_group": "P-62m", "property": "optical response and colour of a metal", "method": {"name": "r²SCAN", "program": "dft", "known_error": "In our tests on 21 metals, its reflectance near 633 nm missed the measured one by 4 percentage points in the median, but by 19 to 28 in copper, TiN and AuAl₂, and in an earlier test by 38 in VN."}, "notes": ["The spectrum is that of independent particles, without local fields or spin–orbit coupling. The free electrons' damping isn't calculated, but taken as 0.1 eV. The transitions between bands are smeared by 0.1 eV, and their lifetimes, which would smooth peaks and dips, are left out.", "A reflectance is a flat surface's at normal incidence, and the colour is that of its mirror reflection in daylight. They and ε are means over polarisations. The film is free-standing and has that mean ε, and the sunlight is AM1.5G. The sphere is far smaller than the wavelength, and a value for a range is a mean over photon energy. The dip is the lowest clear local minimum from 390 to 750 nm, and its place is only rough.", "The lowest plasmon is taken as the first energy at which ε₁ rises through zero with an ε₂ under 2, or under 5 if that zero is sharp. The strongest peak of energy loss can lie far higher. Over 8 eV ε₁ often grazes zero, so the plasmon can be many eV wide, and another zero could have counted. Its energy hasn't been tested against measurement."], "caution": "The crystal's structure or ground state is in some doubt; see the notes after the results.", "values": {"unscreened_plasma_energy_of_free_electrons_eV": 3.47, "least_unscreened_plasma_energy_over_polarisations_eV": 2.74, "polarisation_of_plasmon_and_onset": "along c", "lowest_plasmon_eV": 16.36, "interband_onset_eV": null, "reflectance_percent": {"450 nm": 54, "550 nm": 41, "633 nm": 48, "650 nm": 53}, "permittivity_at_633_nm": {"ε1": -1.9, "ε2": 11}, "dip_in_reflectance": {"wavelength_nm": 580, "reflectance_percent": 37}, "interband_ε2": {"0.5 eV": 81, "0.75 eV": 74, "1 eV": 48, "1.25 eV": 31, "1.5 eV": 19, "2 eV": 10, "3 eV": 16, "5 eV": 9.5}, "plasmonic_quality_−ε1/ε2_at_633_nm": 0.17, "colour_CIELAB": {"L*": 71, "a*": 3, "b*": -11, "C*": 11}, "sunlight_absorbed_by_an_opaque_piece_percent": 41, "daylight_through_a_10_nm_film_percent": 33, "width_of_hyperbolic_range_eV": 0.0, "absorption_of_a_small_sphere_in_water_um2_per_um3": {"400 to 700 nm": 14, "700 to 1350 nm": 5.4}, "mean_interband_ε2_from_800_to_2500_nm": 49}, "structure": {"cell": {"a": 6.98, "c": 3.619}, "sites": [["Sc", "3f", 0.4026, 0, 0], ["Ir", "1a", 0, 0, 0], ["Ir", "2d", "1/3", "2/3", 0.5], ["Ga", "3g", 0.7392, 0, 0.5]], "relaxed_in": "r²SCAN", "starting_structure": "a calculated one from the Alexandria database"}, "ground_state": {"method": "r²SCAN", "program": "dft", "energy_above_hull_meV_per_atom": 29, "magnetic_order": "none"}, "notes_on_the_results": {"notes": ["The free electrons' plasma energy is 3.47 eV (2.7 across c and 4.6 along c). The plasmon is given for light polarised along c, where the crystal conducts best. That polarisation's ε₁ first rises through zero at 2.00 eV, but with an ε₂ of 9.8 that is too damped to count as a plasmon. The lowest zero that is sharp, or has little loss, is the plasmon at 16.36 eV.", "Up to 8 eV, the mean ε₂ of the transitions between bands has a local peak of 22 at 2.7 eV. For light polarised along c, the ε₂ of the transitions between bands is already over 1 at 0.3 eV, the lowest energy that is looked at, so no onset is given. A clear window, in which it stays under 1 just above the plasmon, is looked for only where the plasmon lies under 5 eV.", "At 633 nm, depending on the polarisation, it reflects 49% across c and 45% along c, a contrast of 5 points by the unrounded values.", "Between 0.5 and 5 eV, a small sphere of it in water absorbs with its most prominent peak at 1.99 eV, where its cross-section for each volume is 19 μm² per μm³ and ε is −0.29 + 9.8i for the polarisation that absorbs most. By 5 eV that cross-section has risen further, to 55. The sphere's plasmon needs ε₁ near −3.5 and a small ε₂.", "From 0.35 eV to 0.76 eV, ε₁ is negative for one polarisation and positive for another, and that is the widest of several such stretches. But to count as hyperbolic it has to be larger in size than ε₂ in both, and no such range is 0.05 eV wide. Within that stretch it comes nearest at 0.44 eV, where ε is 19 + 105i across c and −62 + 68i along c.", "The remaining notes are on the crystal's structure and ground state.", "Another structure of this formula, one built by analogy with a form of YIrGa, in space group Pnma, lies 20 meV per atom below the crystal."]}, "run_times": {"this_property": ["r²SCAN single point with independent-particle optics (9 atoms, 588 k-points, 140 bands, k·p interpolation between the k-points): 93 s on 4 vCPUs (AMD EPYC)."]}}